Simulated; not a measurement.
{"formula": "AgTi2S4", "space_group": "C2/m", "property": "orbital make-up of the electronic states", "method": {"name": "r²SCAN, with Löwdin's projections of the states", "program": "our DFT code", "known_error": "In our tests on 61 crystals, our DFT code and VASP agreed within 0.05 eV on a centre and 1 point on a share nine times in ten, but another choice of orbitals often changes a share by 10 to 60% of itself, and typically moves a centre by 0.1 eV, or by 0.3 for an early metal's d and 0.7 for a metal's p."}, "notes": ["Our DFT code projects the states on free atoms' orbitals, made orthogonal by Löwdin's method, and our own script averages over energy, so counts and shares are approximate.", "A shell's centre is the mean energy of the middle 80% of its filled states, over all its element's atoms, and its marks are the means around their 10% and 90% points. Its count includes its share of the bonds, so a formally empty shell has one too.", "Energies are from the Fermi level, and states are counted down to −12 eV, or −17 for Ti 3d and S 3p. A shell may have gaps between its marks, so its centre is a mean and needn't be a level. Weight in a distant band can pull a mark far out, and the centre too.", "Densities of states are of both spins, and are converged to about 5%, except beside narrow peaks and in dips. Those at the Fermi level are averaged over about 0.1 eV, so beside a steep edge they take in its tail.", "The rest of the states lies in shells that aren't named, such as most elements' outer s, or in no orbital, as between the atoms. Most metals' empty p shells aren't projected on, so their neighbours' counts and shares take in part of that weight."], "caution": "The crystal's structure or ground state is in some doubt; see the notes after the results.", "structure": {"cell": {"a": 14.133, "b": 3.461, "c": 5.975, "beta": 113.88}, "sites": [["Ag", "2a", 0, 0, 0], ["Ti", "4i", 0.2515, 0, 0.2448], ["S", "4i", 0.1385, 0, 0.8068], ["S", "4i", 0.3585, 0, 0.6853]], "relaxed_in": "r²SCAN", "starting_structure": "a calculated one from the Alexandria database"}, "values": {"filled_shells": {"Ag 4d": {"electrons_per_atom": 9.8, "centre_eV": -4.34, "lower_mark_eV": -5.6, "upper_mark_eV": -2.5}, "Ti 3d": {"electrons_per_atom": 2.7, "centre_eV": -3.55, "lower_mark_eV": null, "upper_mark_eV": -0.5}, "S 3p": {"electrons_per_atom": 4.7, "centre_eV": -3.98, "lower_mark_eV": -5.9, "upper_mark_eV": -1.9}}, "states_at_the_fermi_level_per_eV_per_atom": 0.55, "mean_states_per_eV_per_atom_in_ranges_from_the_fermi_level": {"−1.5 to 0 eV": 0.19, "−0.3 to 0 eV": 0.37, "0 to 0.3 eV": 0.7, "0 to 1.5 eV": 0.94}, "shares_at_the_fermi_level_percent": {"Ti 3d": 78, "S 3p": 14, "Ag 4d": 2, "the rest": 6}, "states_at_the_fermi_level_per_eV_per_atom_of_its_element": {"Ag 4d": 0.073, "Ti 3d": 1.5, "S 3p": 0.13}}, "ground_state": {"method": "r²SCAN", "program": "our DFT code", "energy_above_hull_meV_per_atom": 19, "magnetic_order": "ferromagnetic", "kind_of_order_is_decided_in_this_method": false}, "notes_on_the_results": {"notes": ["Part of Ti 3d lies far down, among the s bands, which pull its lower mark down to −8.4 eV, so that isn't given as a value.", "Within 1.5 eV of the Fermi level the density of states, per eV and atom and averaged over about 0.1 eV, is highest (1.57) at +1.30 eV. Within 1.5 eV of the Fermi level it is lowest (0.006) at −0.75 eV.", "The remaining notes are on the crystal's structure and ground state.", "The magnetic order is undecided, since the lowest states are too close to rank with confidence. DFT often gives a metal weak moments that the real one lacks, so this one's may not be real."]}, "run_times": {"this_property": ["Our DFT code, r²SCAN single point with density of states, 3 runs (7 atoms, 4,800-point k-mesh for the density of states, spin-polarised): from 4.0 min (2,560 k-points) to 4.8 min (847 k-points) on 16 vCPUs (AMD EPYC), summing to 13 min."]}}